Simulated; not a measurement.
{"formula": "Mg14CoGa", "space_group": "Amm2", "property": "altermagnetism and spin splitting", "method": {"name": "r²SCAN", "program": "dft", "known_error": "Its classing of a given order agreed with a second analysis for all 137 antiferromagnets in our tests, so it is as sure as the calculated order and structure."}, "notes": ["In the calculated order, spins are opposed in all of the Co–Co pairs at 6.23 Å and in none at 6.31 Å. The real crystal's pattern can be another.", "The remaining notes are on the crystal's structure and ground state.", "r²SCAN puts the magnetic metals Cr, Fe and Co too low in energy beside many of their compounds, so one that has been made can seem unstable, most of all where that element is among its competing phases.", "r²SCAN can give a metal moments that are too large, or that the real one lacks, and can choose the wrong order."], "caution": "The crystal's structure or ground state is in some doubt; see the notes after the results.", "structure": {"cell": {"a": 9.909, "b": 6.307, "c": 10.736}, "sites": [["Mg", "2a", 0, 0, 0], ["Mg", "2a", 0, 0, 0.4997], ["Mg", "4c", 0.2504, 0, 0.6697], ["Mg", "4c", 0.2558, 0, 0.1675], ["Mg", "4d", 0, 0.2489, 0.2539], ["Mg", "4e", 0.5, 0.2488, 0.2376], ["Mg", "8f", 0.2732, 0.245, 0.9245], ["Co", "2b", 0.5, 0, 0.0083], ["Ga", "2b", 0.5, 0, 0.5029]], "relaxed_in": "r²SCAN", "starting_structure": "a calculated one from the Alexandria database"}, "values": {"is_altermagnet": false, "largest_spin_moment_within_a_sphere_μB": 1.81}, "ground_state": {"method": "r²SCAN", "program": "dft", "energy_above_hull_meV_per_atom": 83, "magnetic_order": "antiferromagnetic", "kind_of_order_is_decided_in_this_method": false}, "notes_on_the_results": {"notes": ["It isn't an altermagnet, since a translation takes one spin's atoms to the other's, which makes the two spins' bands the same at every k-point. None of the orders that were searched is one.", "The remaining notes are on the crystal's structure and ground state.", "The magnetic order is undecided, since the lowest states are too close to rank with confidence."]}}